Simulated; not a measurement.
{"formula": "Sr3SbBO3", "space_group": "P6_3/mmc", "property": "point defect", "of": {"defect": "Si on B's site"}, "method": {"name": "r²SCAN supercell at one k-point, searched from several starting structures in PBEsol, corrected for its size, and set against HSE06's band edges", "program": "VASP 6.6.1, with our DFT code for the band edges and the permittivity, and pydefect 0.10.1 for the correction"}, "notes": ["Charges from +1 to −1 were calculated, in a supercell of 64 atoms whose images lie 10.7 Å apart. There, at one mean-value k-point, away from Γ, VASP relaxed eight defect structures with PBEsol, and then, with r²SCAN, the best at each charge that the defect held. A relaxation stops, often at its first step in the second functional, once it is predicted to gain under 4 meV more in the first or 8 meV in the second, and that gain is counted. One that runs out of steps may have up to 50 meV left. The size correction (after Kumagai and Oba) uses a static permittivity of 10.4 to 11.3 by axis.", "O₂ is taken as no richer than at 1000 K and 1 bar, and all else is at 0 K.", "The remaining notes are on the crystal's structure and ground state.", "The gap in r²SCAN is typically 20 to 30% too narrow, by our tests.", "With spin–orbit coupling a gap in r²SCAN is usually too narrow, so it needn't be nearer the real one than the gap without."], "caution": "Some of these results are doubtful; see the notes after them.", "structure": {"cell": {"a": 5.344, "c": 13.673}, "sites": [["Sr", "2b", 0, 0, 0.25], ["Sr", "4f", "1/3", "2/3", 0.6112], ["Sb", "2a", 0, 0, 0], ["B", "2c", "1/3", "2/3", 0.25], ["O", "6h", 0.4829, 0.9658, 0.25]], "relaxed_in": "r²SCAN", "starting_structure": "a calculated one, made by putting other elements into a structure from the Materials Project or the Crystallography Open Database and relaxing it with the learned potential PET-OMat"}, "values": {"host_band_gap_eV": 2.93, "stable_charges": [1, 0, -1], "transition_levels": [{"charges": "+1/0", "above_valence_band_eV": 0.93, "below_conduction_band_eV": 2.0}, {"charges": "0/-1", "above_valence_band_eV": 1.66, "below_conduction_band_eV": 1.27}], "formation_energy_with_fermi_level_at_valence_band_top_eV": {"+1": 0.5, "0": 1.42, "-1": 3.08}, "formation_energy_with_fermi_level_in_mid_gap_eV": 1.42, "growth_for_these_energies": {"favours_the_defect": "most", "chemical_potentials_from_elements_at_0_K_eV": {"Si": -0.22, "B": -0.38}, "in_equilibrium_with": ["solid SrB₆ from the Materials Project", "solid Sr₄Sb₂O from the Materials Project", "solid Sr₄Sb₃ from OQMD", "solid Sr₂SiO₄ from the Materials Project"]}, "unpaired_electrons": {"+1": 0, "0": 1, "-1": 0}, "capture_of_a_carrier": {"charge_before": -1, "captures": "hole", "zero_phonon_line_eV": 1.66, "relaxation_energy_eV": 0.72, "mean_phonon_energy_meV": 54, "huang_rhys_factor": null, "classical_barrier_to_nonradiative_capture_eV": 0.3, "emission_peak_if_radiative_eV": 0.93, "emission_width_at_300_K_eV": 0.53}}, "ground_state": {"method": "r²SCAN", "program": "our DFT code", "energy_above_hull_meV_per_atom": 0, "magnetic_order": "none"}, "notes_on_the_results": {"notes": ["Aligned by the mean electrostatic potential, HSE06's valence-band top lies 0.24 eV below r²SCAN's, and its conduction-band bottom 0.12 eV above r²SCAN's, whose gap is 2.57 eV with the supercell's settings. These values leave out spin–orbit coupling, which narrows the ground state's gap by 0.15 eV. Unless it is said below, a deep level stays put while those edges move, so its depth changes by that edge's shift.", "At a charge of +1, it has 3 O at 1.55 Å, where B had 3 O at 1.38 Å. At a charge of 0, with one unpaired electron and 41% of the atoms' spin on one Si, it has 3 O at 1.62 Å, where B had 3 O at 1.38 Å, and lies 0.6 Å off the site. At a charge of −1, it has 3 O at 1.68 Å, where B had 3 O at 1.38 Å, and lies 0.7 Å off the site.", "At a charge of −1 the defect can capture a hole from the valence-band top, which frees 1.66 eV. The atoms then move, by 8.2 amu^½ Å in mass-weighted distance, and give 0.72 eV to phonons, so the emission peaks at 0.93 eV. Of that relaxation, 0.17 eV is the correction for the cell's size, mostly for the ions' polarisation beyond it. The motion and its forces are only those within the cell. By the forces that set off that motion, the phonons' mean energy is 54 meV, and so the Huang–Rhys factor is 13. That makes the band 0.47 eV wide at half its height in the cold, and 0.53 eV at 300 K. The two states' parabolas cross 0.30 eV up, which is the classical barrier to capture without light. Any error in HSE06's gap passes into these energies. Stiff modes rule the phonons' mean energy, and far softer ones the atoms' motion, so that Huang–Rhys factor can't be trusted. The hole is taken from its band's edge, though by this method it first traps itself in this crystal, by 0.32 eV, which would lower the zero-phonon line by as much. In our tests in GaN, this method's emission peaks were 0.15 to 0.9 eV too low.", "Only the nearest neighbours are listed, so longer bonds may be left out. HSE06 often makes so wide a gap too narrow, by a few tenths of an eV or, in the widest, by over 2 eV, so levels may lie further from one edge or both than is given, and one just inside the true gap may be missed. The edges' error also passes into the formation energies of charged states, and of those with a shallow or localised carrier."], "on_the_method": {"known_error": "Twenty donors' levels were 0.15 eV from measured ones on average, but the seven deeper than 0.1 eV were 0.4 off and the worst 1.4; formation energies were 0.5 eV off for Schottky and Frenkel pairs, nearly all in halides, and a like calculation of neutral oxygen vacancies was 0.8 eV off."}}, "run_times": {"this_property": ["Our DFT code, r²SCAN single point (16 atoms, 50 k-points): 6 s on 4 vCPUs (AMD EPYC 9R45).", "Our DFT code, HSE06 single point with band energies (16 atoms, 50 k-points, bands at 3 k-points): 56 s on 16 vCPUs (AMD EPYC).", "Our DFT code, r²SCAN single point with band energies (16 atoms, 108 k-points, bands at 4 k-points): 11 s on 4 vCPUs (Intel Xeon Platinum 8375C).", "Our DFT code, r²SCAN DFPT Γ-point phonons, permittivity and Born charges with their ground state (16 atoms, 50 k-points, further k-points of its own for the field's response): 5.2 min on 4 vCPUs (Intel Xeon Platinum 8175M).", "pydefect, finite-size charge corrections, 8 runs: 2 to 3 s each on 4 vCPUs (AMD EPYC), summing to 20 s.", "Its runs, timed or not, include those on the perfect crystal, and any on an element, but not those behind its hull of competing phases."]}}